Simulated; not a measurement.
{"formula": "InSb", "space_group": "F-43m", "property": "a dopant's or impurity's charge states, levels and formation energy", "of": {"defect": "Cu on In's site"}, "series": ["Guests on In's site in InSb (F-43m)", "Cu on In's site in different crystals"], "results": {"r²SCAN+rVV10": {"method": {"name": "r²SCAN+rVV10 supercell at one k-point, searched from several starting structures in PBEsol, corrected for its size, and set against HSE06's band edges, with the energies of the states that are stable or nearly so from a larger supercell of 128 atoms at four k-points", "program": "VASP 6.6.1 for the supercells and the alignment of the band edges, and our DFT code for the host's permittivities, gap in HSE06 and competing phases, with our own scripts for the search, the relaxations and the size correction", "known_error": "As it's run here, against 45 measured levels of 3d metals on a site (19 in Si or Ge), this method was 0.21 eV off on average, or 17% of the gap (101% at worst), and mostly too high, where guessing mid-gap is 24% off. Any that it didn't find in the gap (8) count as at its edge. That missed our pass mark, since it often mistook the change from one guest to another. As it's run here, 30 levels of 3d metals were 0.19 eV from measured ones on average, or 22% of their mean depth, and mostly too high. Any that it didn't find in the gap (1) count as at its edge. For impurities of all sorts it missed our pass mark in Ge, since it lacked over a fifth of the levels and it often mistook the change from one guest to another: 29 levels were 24% of the gap off on average, and mostly too high. The tests of the method as it's run here weren't blind: the calculation, and our rules for which values count, were refined after results on those cases had been seen, though nothing was fitted to them. With earlier builds and no larger supercell, a blind test passed our mark on 28 levels of Ti to Cu, nearly all in tetrahedral semiconductors, whose depths were 0.18 eV from measured ones on average (21% of the mean depth), though both in gaps of over 3.5 eV were 0.8 eV too high. Formation energies were checked only for 8 interstitial 3d metals in Si, and were 0.43 eV (16%) from measured ones on average, and mostly too low.", "formation_energies": "They are VASP's, all raised by 0.04 eV, which is our DFT code's difference from it on single points at a charge of −1, each with its own elements. That is because VASP's PAW files here are lighter."}, "values": {"host_band_gap_in_HSE06_eV": 0.36, "stable_charges": [0, -1, -2], "further_charges_may_be_stable": true, "transition_levels": [{"charges": "0/-1", "above_valence_band_eV": null, "below_conduction_band_eV": null}, {"charges": "-1/-2", "above_valence_band_eV": 0.25, "below_conduction_band_eV": 0.11}], "formation_energy_with_fermi_level_at_valence_band_top_eV": {"0": null, "-1": 1.52, "-2": 1.77}, "formation_energy_with_fermi_level_in_mid_gap_eV": 1.34, "growth_for_these_energies": {"favours_the_defect": "most", "chemical_potentials_from_elements_at_0_K_eV": {"Cu": 0.0, "In": -0.41}, "in_equilibrium_with": ["elemental Cu", "elemental Sb"]}, "unpaired_electrons": {"-1": 1, "-2": 0}}, "bader_charges": {"method": "Bader's partition of r²SCAN+rVV10's density in our DFT code, on VASP's structures and spins, in units of e. They are usually much smaller than formal charges.", "by_the_cell's_charge": {"−1": {"guest": 0.01, "atom_that_it_replaces": 0.53, "nearest_neighbours": [{"element": "Sb", "count": 4, "mean_charge": -0.39, "in_the_perfect_crystal": -0.53}]}, "−2": {"guest": 0.0, "atom_that_it_replaces": 0.53, "nearest_neighbours": [{"element": "Sb", "count": 4, "mean_charge": -0.42, "in_the_perfect_crystal": -0.53}]}}}, "second_code": {"method": "Our DFT code repeated the stable states in r²SCAN+rVV10 as single points on VASP's structures and spins, with its own PAW files and its own energies of the elements. It then searched each for a lower electronic state, with the spin free and the atoms held. The structures, the band edges, any change in a larger supercell and any hydrogen-like estimate are taken from the first calculation, so those aren't checked.", "levels_above_valence_band": {"(−1/−2)": {"VASP_eV": 0.25, "dft_eV": 0.25, "difference_as_percent_of_the_gap": 0.8}}, "formation_energy_from_the_elements_in_mid_gap": {"VASP_eV": 1.71, "dft_eV": 1.75, "difference_as_percent": 2.2}, "search_by_charge": {"−1": "It found no state more than 0.05 eV lower.", "−2": "It found no state more than 0.05 eV lower."}}}, "HSE06": {"method": {"name": "HSE06 supercell at one k-point, with the atoms relaxed from where r²SCAN+rVV10 left them after a search in PBEsol, and corrected for its size, with r²SCAN+rVV10's changes of energy in a larger supercell of 128 atoms at four k-points", "program": "Our DFT code, after the semilocal runs in VASP 6.6.1, with our own scripts for the search, the relaxations and the size correction", "known_error": "As it's run here, against 45 measured levels of 3d metals on a site (19 in Si or Ge), this method was 0.18 eV off on average, or 16% of the gap (101% at worst), where guessing mid-gap is 24% off. Any that it didn't find in the gap (7) count as at its edge. That missed our pass mark, since it often mistook the change from one guest to another. As it's run here, 30 levels of 3d metals were 0.18 eV from measured ones on average, or 21% of their mean depth. Any that it didn't find in the gap (5) count as at its edge. For impurities of all sorts it missed our pass mark in Ge, since it lacked over a fifth of the levels and it often mistook the change from one guest to another: 30 levels were 24% of the gap off on average, and mostly too high. The tests of the method as it's run here weren't blind: the calculation, and our rules for which values count, were refined after results on those cases had been seen, though nothing was fitted to them."}, "values": {"host_band_gap_eV": 0.36, "stable_charges": [0, -1, -2], "further_charges_may_be_stable": true, "transition_levels": [{"charges": "0/-1", "above_valence_band_eV": null, "below_conduction_band_eV": null}, {"charges": "-1/-2", "above_valence_band_eV": null, "below_conduction_band_eV": null}]}}, "DD-RSH-CAM": {"method": {"name": "DD-RSH-CAM supercell at one k-point, with the atoms relaxed from where r²SCAN+rVV10 left them after a search in PBEsol, and corrected for its size, with r²SCAN+rVV10's changes of energy in a larger supercell of 128 atoms at four k-points", "program": "Our DFT code, after the semilocal runs in VASP 6.6.1, with our own scripts for the search, the relaxations and the size correction", "known_error": "As it's run here, against 42 measured levels of 3d metals on a site (19 in Si or Ge), this method was 0.23 eV off on average, or 19% of the gap (89% at worst), where guessing mid-gap is 24% off. Any that it didn't find in the gap (7) count as at its edge. That missed our pass mark, since it often mistook the change from one guest to another. It gave no value for 3 more. As it's run here, 27 levels of 3d metals were 0.44 eV from measured ones on average, or 51% of their mean depth. We count that as a miss. Any that it didn't find in the gap (7) count as at its edge. It gave no value for 3 more, which may be the harder ones. For impurities of all sorts it missed our pass mark in Ge, since it lacked over a fifth of the levels and it often mistook the change from one guest to another: 30 levels were 23% of the gap off on average, and mostly too high. The tests of the method as it's run here weren't blind: the calculation, and our rules for which values count, were refined after results on those cases had been seen, though nothing was fitted to them."}, "values": {"host_band_gap_eV": 0.44, "stable_charges": [0, -1, -2], "further_charges_may_be_stable": true, "transition_levels": [{"charges": "0/-1", "above_valence_band_eV": null, "below_conduction_band_eV": null}, {"charges": "-1/-2", "above_valence_band_eV": null, "below_conduction_band_eV": null}]}}}, "formation_energy_from_the_elements_in_mid_gap": {"about": "The guest comes from its element at 0 K, and any atom that it replaces returns to its own, so no compound limits their chemical potentials. The Fermi level is in the middle of HSE06's gap, and each method has its own lowest charge there. The elements have r²SCAN's structures and magnetic orders in each method, but for weak moments and moves worth under 0.05 eV, and any change that r²SCAN found in a larger supercell is added in each. Unless it's noted otherwise, the r²SCAN and rev-vdW-DF2 values are VASP's, shifted by our DFT code's difference from it on single points in r²SCAN. The HSE06 value comes from the same code and supercells as its levels, with no dispersion forces. The rev-vdW-DF2 value comes from single points in VASP on r²SCAN's structures and spins, at each charge within 0.5 eV of the lowest in r²SCAN. HSE06's and rev-vdW-DF2's formation energies haven't been checked against measurements.", "r²SCAN+rVV10": {"program": "VASP, shifted towards our DFT code", "charge": -1, "energy_eV": 1.75}, "HSE06": {"no_value": "It isn't settled in this method."}, "rev-vdW-DF2": {"no_value": "Some of the charge went to a band."}}, "explaining_quantities": {"about": "These are for the first supercell, and the charges that came out stable, except those whose energy is only an estimate. Each functional relaxes from the last one's structure, and stops once it's predicted to gain under 8 meV more (16 in r²SCAN, after its first step), so distances may be a few hundredths of an Å off its own minimum, or still the last one's. One k-point can split bonds that should be equal, by as much as 6% for a soft centre in a narrow gap, and so a splitting of that size doesn't show a real distortion. A guest's move off its site may be false too. Orbitals are Kohn–Sham ones at the supercell's one k-point, which misses the band edges, and count from that functional's own valence-band top with no correction for the cell's charge, so they aren't transition levels. The nearest atoms needn't all be bonded.", "host_band_edges_on_r²SCAN+rVV10's_structure_with_the_mean_potentials_aligned": {"r²SCAN+rVV10": {"valence_band_top_eV": 0.0, "conduction_band_bottom_eV": 0.11}, "HSE06": {"valence_band_top_eV": -0.2, "conduction_band_bottom_eV": 0.16}}, "host_static_permittivity_in_HSE06_principal_values": [16.0, 16.0, 16.0], "r²SCAN+rVV10": {"moments_and_shares": "within VASP's atomic spheres", "nearest_atoms_of_the_replaced_atom_Å": {"Sb": [2.82, 2.82, 2.82, 2.82]}, "by_charge": {"-1": {"no_atom_moved_in_this_functional": true, "nearest_atoms_Å": {"Sb": [2.53, 2.53, 2.54, 2.55]}, "guest_off_its_site_Å": 0.06, "largest_move_of_a_host_atom_Å": 0.34, "the_cell's_moment_μB": 1, "moment_on_the_guest_μB": 0.07, "highest_filled_orbital": {"eV": 0.04, "percent_on_the_guest": 9}, "lowest_empty_orbital": {"eV": 0.15, "percent_on_the_guest": 12}}, "-2": {"no_atom_moved_in_this_functional": true, "nearest_atoms_Å": {"Sb": [2.54, 2.54, 2.54, 2.54]}, "guest_off_its_site_Å": 0.07, "largest_move_of_a_host_atom_Å": 0.34, "the_cell's_moment_μB": 0, "highest_filled_orbital": {"eV": 0.1, "percent_on_the_guest": 14}, "lowest_empty_orbital": {"eV": 1.25, "percent_on_the_guest": 1}}}}, "HSE06": {"moments_and_shares": "Hirshfeld's and Voronoi's, in our DFT code", "nearest_atoms_of_the_replaced_atom_Å": {"Sb": [2.82, 2.82, 2.82, 2.82]}, "by_charge": {"0": {"is_settled": false, "nearest_atoms_Å": {"Sb": [2.55, 2.55, 2.59, 2.59]}, "guest_off_its_site_Å": 0.06, "the_cell's_moment_μB": 0, "highest_filled_orbital": {"eV": -0.37, "percent_on_the_guest": 7}, "lowest_empty_orbital": {"eV": 0.2, "percent_on_the_guest": 6}}, "-1": {"is_settled": false, "nearest_atoms_Å": {"Sb": [2.56, 2.56, 2.58, 2.58]}, "guest_off_its_site_Å": 0.06, "largest_move_of_a_host_atom_Å": 0.31, "the_cell's_moment_μB": 1, "moment_on_the_guest_μB": 0.08, "highest_filled_orbital": {"eV": -0.02, "percent_on_the_guest": 4}, "lowest_empty_orbital": {"eV": 0.26, "percent_on_the_guest": 8}}, "-2": {"is_settled": false, "nearest_atoms_Å": {"Sb": [2.56, 2.56, 2.56, 2.57]}, "guest_off_its_site_Å": 0.07, "largest_move_of_a_host_atom_Å": 0.31, "the_cell's_moment_μB": 0, "highest_filled_orbital": {"eV": 0.03, "percent_on_the_guest": 6}, "lowest_empty_orbital": {"eV": 1.6, "percent_on_the_guest": 1}}}}, "DD-RSH-CAM": {"moments_and_shares": "Hirshfeld's and Voronoi's, in our DFT code", "nearest_atoms_of_the_replaced_atom_Å": {"Sb": [2.82, 2.82, 2.82, 2.82]}, "by_charge": {"0": {"is_settled": false, "nearest_atoms_Å": {"Sb": [2.55, 2.56, 2.59, 2.59]}, "guest_off_its_site_Å": 0.07, "the_cell's_moment_μB": 0, "highest_filled_orbital": {"eV": -0.36, "percent_on_the_guest": 6}, "lowest_empty_orbital": {"eV": 0.28, "percent_on_the_guest": 4}}, "-1": {"is_settled": false, "nearest_atoms_Å": {"Sb": [2.56, 2.57, 2.59, 2.59]}, "guest_off_its_site_Å": 0.07, "largest_move_of_a_host_atom_Å": 0.31, "the_cell's_moment_μB": 1, "moment_on_the_guest_μB": 0.05, "highest_filled_orbital": {"eV": -0.01, "percent_on_the_guest": 3}, "lowest_empty_orbital": {"eV": 0.32, "percent_on_the_guest": 5}}, "-2": {"is_settled": false, "nearest_atoms_Å": {"Sb": [2.57, 2.57, 2.57, 2.58]}, "guest_off_its_site_Å": 0.08, "largest_move_of_a_host_atom_Å": 0.31, "the_cell's_moment_μB": 0, "highest_filled_orbital": {"eV": 0.03, "percent_on_the_guest": 4}, "lowest_empty_orbital": {"eV": 1.62, "percent_on_the_guest": 1}}}}}, "structure": {"host": {"relaxed_in": "r²SCAN+rVV10", "relaxed_by": "our DFT code", "cell": {"a": 6.521}, "sites": [["In", "4a", 0, 0, 0], ["Sb", "4c", 0.25, 0.25, 0.25]], "starting_structure": "a measured one from the Crystallography Open Database"}, "defect_in_r²SCAN+rVV10": {"supercell_vectors_Å": [[9.781, 0.0, -9.781], [0.0, 9.781, -9.781], [9.781, 9.781, 0.0]], "the_16_nearest_atoms_from_the_guest_by_charge_Å": {"-1": [["Sb", -1.43, 1.53, -1.42], ["Sb", 1.44, 1.51, 1.44], ["Sb", 1.52, -1.42, -1.47], ["Sb", -1.47, -1.42, 1.51], ["In", -3.19, -3.14, 0.09], ["In", 0.1, -3.14, -3.19], ["In", -3.17, 0.15, -3.17], ["In", 3.23, -3.15, -0.05], ["In", -0.05, -3.15, 3.23], ["In", 3.19, 0.15, 3.19], ["In", 3.23, 0.03, -3.2], ["In", -3.2, 0.03, 3.23], ["In", -0.04, 3.27, -3.18], ["In", -3.18, 3.27, -0.04], ["In", 0.07, 3.26, 3.19], ["In", 3.2, 3.26, 0.07]], "-2": [["Sb", 1.43, 1.52, 1.43], ["Sb", -1.49, -1.39, 1.51], ["Sb", 1.51, -1.39, -1.49], ["Sb", -1.43, 1.54, -1.43], ["In", 0.1, -3.14, -3.2], ["In", -3.2, -3.13, 0.09], ["In", -0.08, -3.13, 3.22], ["In", 3.22, -3.13, -0.07], ["In", -3.18, 0.15, -3.17], ["In", 3.19, 0.16, 3.19], ["In", 3.23, 0.02, -3.21], ["In", -0.05, 3.26, -3.18], ["In", -3.22, 0.02, 3.23], ["In", 0.06, 3.26, 3.19], ["In", 3.19, 3.26, 0.06], ["In", -3.19, 3.26, -0.05]]}}}, "notes": {"on all the methods": ["Charges from 0 to −4 were calculated, in a supercell of 54 atoms whose images lie 13.8 Å apart. There, at one mean-value k-point, away from Γ, VASP relaxed 22 defect structures with PBEsol, and then, with r²SCAN+rVV10, the best at each charge that the defect held. A relaxation stops, often at its first step in the second functional, once it is predicted to gain under 4 meV more in the first or 8 meV in the second (16 after its first step), and that gain is counted. One that runs out of steps may have up to 50 meV left. The size correction (after Kumagai and Oba) uses a static permittivity of 16.0, from our DFT code's perturbation theory with HSE06. That permittivity may not be converged. Of the structures in PBEsol, 8 began from random distortions, at charges of −1 and −2. Where PBEsol left other forms near the best there, the lowest few were relaxed in r²SCAN+rVV10 too. That stage found no clearly lower state that is counted.", "Only the nearest neighbours are listed, so longer bonds may be left out.", "Every value leaves out spin–orbit coupling.", "The host was relaxed with its symmetry kept. On a coarser k-mesh that both codes took, VASP's gap with the supercell's PAW files differs from our DFT code's in HSE06 by +0.021 eV (+5.8%), and in DD-RSH-CAM by +0.098 eV (+22.5%). The conduction-band bottom is set by our DFT code's gap, so depths below it from VASP's cells would change by as much against VASP's own.", "DD-RSH-CAM's share of exact exchange comes from the electronic permittivity in HSE06, since r²SCAN nearly closes the gap, and wasn't made self-consistent. Fitted to the screening in the random-phase approximation on r²SCAN's bands, its inverse range is 1.12 Å⁻¹.", "Spin–orbit coupling closes the host's gap in r²SCAN, or nearly does, and may invert its bands, so that gap's change may understate how far the edges move.", "The search can still miss a lower structure. In 91 settled defects of a random sample, twelve further random starting structures at each charge that they held lowered the least energy at some Fermi level by over 0.1 eV in 11, in r²SCAN's first supercell. The median of those falls was 0.4 eV (17% of the gap), and the largest 1.9 eV. Counting unstable charges too, 27 of 424 states fell by over 0.1 eV. This record's values include no such further random structures.", "To scale any error here, 0.1 eV is 28% of this crystal's gap in HSE06. The tests and other runs of ours that the methods' notes cite mostly used earlier builds of the programs."], "on r²SCAN+rVV10": ["Aligned by the mean electrostatic potential, HSE06's valence-band top lies 0.20 eV below r²SCAN+rVV10's, and its conduction-band bottom 0.05 eV above r²SCAN+rVV10's, whose gap is 0.11 eV with the supercell's settings. Spin–orbit coupling is left out, and may narrow that gap by up to a few tenths of an eV. Unless it is said below, a deep level stays put while those edges move, so its depth changes by that edge's shift.", "With r²SCAN+rVV10, VASP also relaxed the states that are stable or nearly so in a larger supercell, of 128 atoms whose images lie 18.4 Å apart, and corrected them likewise. That changed their energies by +0.05 eV at −1 and −0.02 eV at −2. In that cell they and the perfect crystal were last relaxed with four k-points in place of one, which by itself changed their energies by up to 0.01 eV, except that a state with a trapped or a widely spread carrier kept one, and takes that change from a state without it. The results include those changes, while the structures are the first cell's. Any other charge takes the change of the nearest one that was repeated. Counting from the valence-band top, the first cell alone gave (0/−1) not settled; (−1/−2) at 0.32 eV.", "The level (0/−1) isn't given: a further hole may well be held like the one before it, but this method can't show how deeply. It isn't known whether the defect can turn positive. At a charge of −1 the hole has a wide orbital made of the band's own states, so that hole's energy is counted from the valence-band top, and moves with it from r²SCAN to HSE06.", "At a charge of −2, it has 4 Sb at 2.54 Å, where In had 4 Sb at 2.82 Å. At a charge of −1, with one unpaired electron and 34% of the atoms' spin on one Cu and three Sb, it has 4 Sb at 2.54 Å, where In had 4 Sb at 2.82 Å.", "Where Cu has a partly filled d or f shell, its levels are less sure, since r²SCAN misplaces such a shell. That near the conduction-band bottom, and at so high a charge, (−1/−2) may not lie in the gap at all, given the error of the correction for the cell's size.", "These numbers aren't settled, and are only for information. With the Fermi level at the valence-band top, the formation energy came out at 1.50 eV or less at a charge of 0. A bound isn't a run's energy, but that of the next charge with a weakly bound carrier added.", "The chemical potentials rest on energies at 0 K in r²SCAN+rVV10, by our DFT code, of the elements, the host and any competing phases, each relaxed within its symmetry and searched for lower magnetic states in small cells. Those phases were picked from lists of known and predicted crystals by earlier calculations and learned potentials' estimates, so one may have been missed. Unmeasured cells that seem to be only the host with a little of the guest weren't counted."], "on HSE06": ["Our DFT code then relaxed the perfect cell and three of the defect's structures in HSE06, on the same lattice but without dispersion forces. The perfect cell's atoms hardly moved. The valence-band top is the perfect cell's highest level, moved by HSE06's step from its k-point to the true top, and the gap of 0.4 eV is HSE06's by our DFT code. Spin–orbit coupling is left out, and may narrow that gap by up to a few tenths of an eV.", "A carrier is widely spread in the hybrid. In so small a cell such a hole's exchange with itself and the size correction tend to make its level too deep, and it may really be shallow. Such an electron's level is less sure, and for interstitial 3d metals in Si has come out too shallow. The levels beside a charge of −1 aren't settled.", "At each structure's end our DFT code searched for a lower electronic state, with the net spin free. The atoms were held in that search, so it can miss a state that is lower only once they have moved. For the states that count it found none more than 0.03 eV lower.", "With r²SCAN+rVV10, VASP also relaxed the states that are stable or nearly so in a larger supercell, of 128 atoms whose images lie 18.4 Å apart, and corrected them likewise. That changed their energies by +0.05 eV at −1 and −0.02 eV at −2. In that cell they and the perfect crystal were last relaxed with four k-points in place of one, which by itself changed their energies by up to 0.01 eV, except that a state with a trapped or a widely spread carrier kept one, and takes that change from a state without it. HSE06 wasn't run in that cell, and its energies at those charges are given the same changes. Any other charge takes the change of the nearest one that was repeated.", "As the Fermi level rises through the gap, the defect's charge goes from 0 to −1, then −2. (0/−1) isn't settled, and came out 0.15 eV above the valence-band top and 0.21 eV below the conduction-band bottom. (−1/−2) isn't settled, and came out 0.27 eV above the valence-band top and 0.09 eV below the conduction-band bottom. No positive state was found to be stable in the gap.", "Counting from the valence-band top, the study from r²SCAN+rVV10's energies, in the same gap, has (0/−1) not settled; (−1/−2) at 0.25 eV.", "At a charge of −2, it has 4 Sb at 2.57 Å, where In had 4 Sb at 2.82 Å. At a charge of −1, with one unpaired electron and 36% of the atoms' spin on three Sb and one Cu, it has 4 Sb at 2.57 Å, where In had 4 Sb at 2.82 Å. At a charge of 0, it has 4 Sb at 2.55 to 2.59 Å, where In had 4 Sb at 2.82 Å.", "The defect's own relaxation in HSE06 gained 0.03 eV at 0, 0.04 eV at −1 and 0.03 eV at −2. At a charge of 0 and −1 a carrier has a wide orbital, which in so small a cell gains up to 0.07 eV too much by exchange with itself, so it may be bound that much less.", "Where Cu has a partly filled d or f shell, its levels are less sure, since its starting structures and spins come from semilocal functionals, and a hybrid too can misplace such a shell. No run was made at a positive charge, since the search stops where PBEsol shows no level of the defect's own for more holes, so such a state isn't ruled out. That near the conduction-band bottom, and at so high a charge, (−1/−2) may not lie in the gap at all, given the error of the correction for the cell's size."], "on DD-RSH-CAM": ["Our DFT code then relaxed the perfect cell and three of the defect's structures in DD-RSH-CAM, on the same lattice but without dispersion forces. The perfect cell's atoms hardly moved. The valence-band top is the perfect cell's highest level, moved by DD-RSH-CAM's step from its k-point to the true top, and the gap of 0.4 eV is DD-RSH-CAM's by our DFT code. Spin–orbit coupling is left out, and may narrow that gap by up to a few tenths of an eV. DD-RSH-CAM's share of exact exchange falls from 100% at short range to 7% at long range, which is the inverse of the crystal's electronic permittivity, and is half way between at 0.4 Å.", "A carrier is widely spread in the hybrid. In so small a cell such a hole's exchange with itself and the size correction tend to make its level too deep, and it may really be shallow. Such an electron's level is less sure, and for interstitial 3d metals in Si has come out too shallow. The levels beside a charge of −1 aren't settled.", "At each structure's end our DFT code searched for a lower electronic state, with the net spin free. The atoms were held in that search, so it can miss a state that is lower only once they have moved. For the states that count it found none more than 0.03 eV lower.", "With r²SCAN+rVV10, VASP also relaxed the states that are stable or nearly so in a larger supercell, of 128 atoms whose images lie 18.4 Å apart, and corrected them likewise. That changed their energies by +0.05 eV at −1 and −0.02 eV at −2. In that cell they and the perfect crystal were last relaxed with four k-points in place of one, which by itself changed their energies by up to 0.01 eV, except that a state with a trapped or a widely spread carrier kept one, and takes that change from a state without it. DD-RSH-CAM wasn't run in that cell, and its energies at those charges are given the same changes. Any other charge takes the change of the nearest one that was repeated.", "As the Fermi level rises through the gap, the defect's charge goes from 0 to −1, then −2. (0/−1) isn't settled, and came out 0.19 eV above the valence-band top and 0.25 eV below the conduction-band bottom. (−1/−2) isn't settled, and came out 0.29 eV above the valence-band top and 0.14 eV below the conduction-band bottom. No positive state was found to be stable in the gap.", "Counting from the valence-band top, the study from r²SCAN+rVV10's energies, in HSE06's gap of 0.4 eV, has (0/−1) not settled; (−1/−2) at 0.25 eV. That puts (−1/−2) 0.11 eV below HSE06's conduction-band bottom.", "At a charge of −2, it has 4 Sb at 2.57 Å, where In had 4 Sb at 2.82 Å. At a charge of −1, with one unpaired electron and 31% of the atoms' spin on three Sb and one Cu, it has 4 Sb at 2.58 Å, where In had 4 Sb at 2.82 Å. At a charge of 0, it has 4 Sb at 2.55 to 2.59 Å, where In had 4 Sb at 2.82 Å.", "The defect's own relaxation in DD-RSH-CAM gained 0.05 eV at 0, 0.05 eV at −1 and 0.05 eV at −2. At a charge of 0 and −1 a carrier has a wide orbital, which in so small a cell gains up to 0.11 eV too much by exchange with itself, so it may be bound that much less.", "The following capture's numbers are only for information, and aren't settled, since its level isn't. At a charge of 0 the defect can capture an electron from the conduction-band bottom, which frees 0.25 eV. The atoms then move, by 1.0 amu^½ Å in mass-weighted distance, and give 0.03 eV to phonons, so the emission peaks at 0.21 eV. They relax too little within the cell for the phonons' energy to be told from noise, but by a classical estimate the band is 0.10 eV wide at half its height at 300 K. As it came, that energy is 20 meV, for a Huang–Rhys factor of 1.7, which is only for information. The two states' parabolas cross 0.33 eV up, which is the classical barrier to capture without light. Any error in DD-RSH-CAM's gap passes into these energies.", "Where Cu has a partly filled d or f shell, its levels are less sure, since its starting structures and spins come from semilocal functionals, and a hybrid too can misplace such a shell. No run was made at a positive charge, since the search stops where PBEsol shows no level of the defect's own for more holes, so such a state isn't ruled out. That near the conduction-band bottom, and at so high a charge, (−1/−2) may not lie in the gap at all, given the error of the correction for the cell's size."]}, "run_times": ["HSE06 single point, with a search for lower states, in our DFT code (54 atoms): 302 s on 8 vCPUs (AMD EPYC).", "HSE06 relaxation, with a search for lower states, in our DFT code, 4 runs (54 atoms): 134 to 2,191 s each on 8 vCPUs (AMD EPYC, Intel Xeon).", "HSE06 band edges of the host in our DFT code (2 atoms): 6 s on 16 vCPUs (AMD EPYC).", "DD-RSH-CAM single point, with a search for lower states, in our DFT code, 2 runs (54 atoms): 335 to 624 s each on 8 vCPUs (AMD EPYC, Intel Xeon).", "DD-RSH-CAM relaxation, with a search for lower states, in our DFT code, 4 runs (54 atoms): 185 to 1,932 s each on 8 vCPUs (AMD EPYC, Intel Xeon).", "DD-RSH-CAM band edges of the host in our DFT code (2 atoms): 7 s on 16 vCPUs (AMD EPYC).", "HSE06 single point of a reference in our DFT code, 2 runs (1 atoms): 14 to 24 s each on 8 vCPUs (AMD EPYC).", "r²SCAN+rVV10 single point, with a search for lower states, in our DFT code, 3 runs (54 atoms): 69 to 117 s each on 8 vCPUs (AMD EPYC).", "r²SCAN+rVV10 single point of a reference in our DFT code, 2 runs (1 atoms): 3 s each on 8 vCPUs (AMD EPYC)."]}